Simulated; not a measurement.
{"formula": "ScZr2TaO", "space_group": "P4/mmm", "property": "relaxed structure and formation energy", "method": {"name": "r²SCAN", "program": "dft", "known_error": "On compounds other than oxides and halides in our tests, it missed measured formation enthalpies by 0.06 eV per atom and volumes by 1.6% on average. Its competing phases and elements may have used any of our builds. Put on one zero, their energies agreed within 0.13 meV per atom in nine of ten, but about one magnetic run in fifty ended in another state."}, "notes": ["A learned potential took the relaxation's first steps, and DFT finished it. No distortion of lower symmetry was looked for, except any that an order of spins or orbitals brings, so the crystal may be unstable against one.", "The values with spin–orbit coupling rest on a further run, with no atom moved. All the others leave it out.", "The hull is built from a list of measured and predicted phases of these elements, in the same method. Most of those were relaxed by a learned potential and then loosely by DFT, which in a few left the potential's cell as it was.", "In our tests the cohesive energies of 22 transition metals missed by 0.4 eV per atom on average, and a compound carries its elements' errors in proportion.", "The states at the Fermi level are averaged over about 0.1 eV.", "The formation energy is relative to hcp Sc (ferromagnetic in r²SCAN, unlike the real metal; the moments lower that metal by about 40 meV per Sc atom), ω-Zr (lower in r²SCAN than its usual form), bcc Ta and O₂ molecules.", "Our list of phases has no other structure of this formula, so none was compared."], "values": {"formation_energy_eV_per_atom": -1.165, "energy_above_hull_meV_per_atom": 132, "cohesive_energy_eV_per_atom": 6.41, "band_gap_eV": 0.0, "states_at_fermi_level_per_eV_per_atom": 0.59, "unenhanced_sommerfeld_coefficient_mJ_per_K2_per_mol_of_atoms": 1.39, "density_g_per_cm3": 7.99, "volume_Å3_per_atom": 17.63, "magnetic_order": "none", "formation_energy_with_spin_orbit_eV_per_atom": -1.167, "band_gap_with_spin_orbit_eV": 0.0, "states_at_fermi_level_with_spin_orbit_per_eV_per_atom": 0.6, "dimensions_of_bonding": 3, "is_polar": false, "nearest_neighbours_Å": {"Sc–O": 2.13, "Zr–O": 2.27, "Zr–Ta": 3.12}, "neighbours": {"Sc": "2 O at 2.13 Å (180° apart), 8 Zr at 3.12 Å and 4 Ta at 3.22 Å", "Zr": "2 O at 2.27 Å (180° apart), 4 Sc at 3.12 Å, 4 Ta at 3.12 Å and 4 Zr at 3.22 Å", "Ta": "8 Zr at 3.12 Å and 4 Sc at 3.22 Å [cuboctahedron]", "O": "2 Sc at 2.13 Å and 4 Zr at 2.27 Å [OSc₂Zr₄ octahedron]"}, "lowest_mixture_of_other_formulas": [{"formula": "ScZr8", "space_group": "P6/mmm", "share_of_atoms": 0.45, "formation_energy_eV_per_atom": -0.02, "structure_is_by_analogy": true}, {"formula": "Sc2O3", "space_group": "Ia-3", "share_of_atoms": 0.333, "formation_energy_eV_per_atom": -3.857, "structure_is_from": "the Materials Project"}, {"formula": "Ta", "space_group": "P-42_1m", "share_of_atoms": 0.2, "formation_energy_eV_per_atom": -0.01, "lies_below_the_elements_reference": true, "structure_is_from": "the Materials Project"}, {"formula": "Sc", "share_of_atoms": 0.017}], "energy_above_that_mixture_meV_per_atom": 132}, "structure": {"cell": {"a": 4.548, "c": 4.262}, "sites": [["Sc", "1a", 0, 0, 0], ["Zr", "2e", 0, 0.5, 0.5], ["Ta", "1c", 0.5, 0.5, 0], ["O", "1b", 0, 0, 0.5]], "relaxed_in": "r²SCAN", "before_relaxation": {"source": "a calculated one from the Alexandria database", "space_group": "P4/mmm", "cell": {"a": 4.57, "c": 4.271}, "sites": [["Sc", "1a", 0, 0, 0], ["Zr", "2e", 0, 0.5, 0.5], ["Ta", "1c", 0.5, 0.5, 0], ["O", "1b", 0, 0, 0.5]]}}, "notes_on_the_results": {"notes": ["No lower state came from starting with parallel or opposed spins."]}, "run_times": {"relaxation_and_ground_state": ["The learned potential PET-MAD, first guess at the structure, which DFT may not use (5 atoms): 11 s on 4 vCPUs (AMD EPYC).", "r²SCAN single point, 13 runs: from 5 s (5 atoms, 384 k-points, light settings) to 30 s (10 atoms, 192 k-points, spin-polarised, light settings) on 4 vCPUs, summing to 2.8 min.", "r²SCAN relaxation, 2 runs (5 atoms): 9 s (384 k-points, 5 steps) and 11 s (972 k-points, 4 steps) on 4 vCPUs (AMD EPYC).", "r²SCAN single point with band energies (5 atoms, 490 k-points, bands at 229 k-points): 9 s on 4 vCPUs (AMD EPYC).", "r²SCAN single point with density of states (5 atoms, 250 k-points, 2,000-point k-mesh for the density of states): 11 s on 4 vCPUs (AMD EPYC).", "r²SCAN+SOC single point with density of states (5 atoms, 250 k-points, 2,000-point k-mesh for the density of states): 20 s on 16 vCPUs (Intel Xeon).", "Together these used 20 vCPU-minutes."]}}